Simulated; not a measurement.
{"formula": "Mn2Al3Si3O11(OH)3", "space_group": "P2_1/m", "property": "the elastic constants, and the bulk, shear and Young's moduli", "method": {"name": "small strains, starting from the crystal as relaxed in r²SCAN+D4", "program": "our DFT code", "run_in": "r²SCAN+D4", "as_run": ["Our DFT code strained the relaxed crystal, in r²SCAN+D4."], "in_general": "The cell is strained slightly along each independent direction, its atoms are relaxed, and the elastic constants are read from the stresses, in the ground state's own method and magnetic order. The moduli are Hill's means for a dense polycrystal at 0 K. They say how a perfect crystal gives at first, and nothing of when it yields or breaks. Our DFT code, VASP or ABINIT gives the forces and stresses, and our own scripts fit the constants to them. Outside our DFT code they also relax the atoms, and they correct VASP's stress for its cutoff.", "caveats": ["This is ideal sursassite. The mineral also holds some Ca, Mg and Fe."]}, "notes": ["Our DFT code strained the relaxed crystal, in r²SCAN+D4."], "structure": {"cell": {"a": 8.614, "b": 5.731, "c": 9.653, "beta": 109.1}, "sites": [["Mn", "2e", 0.2458, 0.25, 0.3276], ["Mn", "2e", 0.3353, 0.25, 0.688], ["Al", "2a", 0, 0, 0], ["Al", "2b", 0.5, 0, 0], ["Al", "2c", 0, 0, 0.5], ["H", "2e", 0.0547, 0.25, 0.7332], ["H", "2e", 0.2088, 0.25, 0.9687], ["H", "2e", 0.4465, 0.25, 0.1766], ["Si", "2e", 0.6556, 0.25, 0.4878], ["Si", "2e", 0.7067, 0.25, 0.8056], ["Si", "2e", 0.8071, 0.25, 0.1945], ["O", "2e", 0.0592, 0.25, 0.6315], ["O", "2e", 0.0887, 0.25, 0.9238], ["O", "2e", 0.4117, 0.25, 0.0673], ["O", "2e", 0.4924, 0.25, 0.3502], ["O", "2e", 0.572, 0.25, 0.8936], ["O", "2e", 0.5895, 0.25, 0.6318], ["O", "2e", 0.9121, 0.25, 0.0817], ["O", "2e", 0.9506, 0.25, 0.3603], ["O", "4f", 0.1848, 0.5158, 0.1689], ["O", "4f", 0.2287, 0.5132, 0.5004], ["O", "4f", 0.309, 0.5216, 0.8318]], "relaxed_in": "r²SCAN+D4", "starting_structure": "a measured one from the Crystallography Open Database"}, "values": {"bulk_modulus_in_GPa": 148, "shear_modulus_in_GPa": 85, "Young's_modulus_in_GPa": 215}, "notes_on_the_results": {"notes": ["Elastic constants in GPa (atoms relaxed under strains of about 1%, x along a and y in the plane of a and b, averaged over magnetic domains): C₁₁ = 238, C₁₂ = 96.6, C₁₃ = 87.9, C₂₂ = 305, C₂₃ = 70.9, C₃₃ = 289, C₄₄ = 68.3, C₅₅ = 85.3, C₆₆ = 94.0, C₁₅ = 23.0, C₂₅ = 16.0, C₃₅ = −2.5, C₄₆ = 16.4.", "A polycrystal, by Hill's mean: bulk modulus 148 GPa, shear modulus 85.4 GPa, Young's modulus 215 GPa, Poisson's ratio 0.26.", "A scan of these strained cells with the program dftd4 found no sharp step in D4."]}, "run_times": {"this_calculation": ["Our DFT code, r²SCAN+D4 relaxation in a fixed cell for the elastic constants, 13 runs (100 atoms, 24 k-points, spin-polarised): from 78 s (5 steps) to 7.3 min (6 steps) on 16 vCPUs, summing to 43 min.", "dftd4, D4 dispersion coefficients under strain (100 atoms): 8 s on 4 vCPUs (Intel Xeon).", "Together these used 11 vCPU-hours."]}}